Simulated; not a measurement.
{"formula": "CeHSe", "space_group": "P6_3/mmc", "property": "magnetic ordering temperature, exchange couplings and magnons", "method": {"name": "r²SCAN fit to collinear orders' energies, with a classical Monte Carlo", "program": "The DFT code and UppASD 6.0.2", "known_error": "Our tests had too few crystals with such spins to give its error."}, "notes": ["These values belong to the calculated collinear order, which may well not be the real one, and another order would have others.", "The Curie–Weiss temperature is much rougher than an ordering temperature, and can have the wrong sign where couplings compete.", "With the same couplings, quantum spins S would have mean-field and Curie–Weiss temperatures (S + 1)/S times as large as these classical ones.", "The remaining notes are on the crystal's structure and ground state.", "r²SCAN leaves the 4f electron of trivalent Ce at the Fermi level, which can make an insulator a metal. A partly filled 4f shell has several states in r²SCAN, and a calculation can end in one that is up to 0.1 eV per atom above the lowest.", "Beside the open 4f shell of trivalent Ce, Eu or Yb, the gap in r²SCAN usually opens at the 4f levels, and was 4 to 8 times too narrow in our tests on five oxides.", "r²SCAN can choose the wrong magnetic order, or give one to a crystal that really has none."], "caution": "Some of these results are doubtful; see the notes after them.", "values": {"curie_temperature_K": null}, "structure": {"cell": {"a": 4.06, "c": 8.002}, "sites": [["Ce", "2c", "1/3", "2/3", 0.25], ["H", "2d", "1/3", "2/3", 0.75], ["Se", "2a", 0, 0, 0]], "relaxed_in": "r²SCAN", "starting_structure": "a calculated one from the Materials Project"}, "ground_state": {"method": "r²SCAN", "program": "dft", "energy_above_hull_meV_per_atom": 0, "magnetic_order": "ferromagnetic", "kind_of_order_is_decided_in_this_method": false}, "notes_on_the_results": {"notes": ["The fit is too poor for any of the figures below to be given as a value. Such a misfit comes from couplings of more than two spins, from orbitals that are filled differently in different orders, or from longer couplings than could be fitted.", "The couplings are from the energies of collinear orders, with the relaxed crystal held. 17 runs were made, in cells of up to 24 atoms, of which 1 is left out, for moments that changed their sizes or directions. The k-meshes have 40 to 196 points. The order's distortion, which is averaged out of the structure, is left out of these runs too. It lowers the calculated order, so the model can understate that order's stability and its ordering temperature.", "They are fitted to E = −Σ J e·e over pairs of unit vectors, so a positive J favours parallel spins. There are 7 couplings, out to 8.1 Å, which take in those of longer bonds. Of the couplings, 6 are too small to tell from none, and taken as none. The fit misses the energies by 32 meV per spin, where those energies span 84 meV per spin. The spins are Ce 1.0 μB, by the orders' net moments. Spin–orbit coupling is left out, and the functional describes the f moments of Ce badly, so what follows may be far from the truth.", "The chief couplings in meV, each with the first atom's number of such neighbours: Ce–Ce +9.1 (6 at 7.03 Å).", "All of one atom's couplings add up to: Ce +54.8 meV.", "In the model this order is stable against every small turn, so no spiral, canting or other order lies lower.", "In a classical Monte Carlo (UppASD) it orders at 101 K, against 212 K in mean field. In one direction its order has next to no stiffness, since its layers or chains are hardly coupled or since couplings cancel, and a lone layer or chain of such spins never quite orders. So the Monte Carlo's figure is only an estimate: the temperature at which the order spreads across the finite sample that was simulated, or across one of its layers. Whether and where the real crystal orders would depend on its anisotropy and on quantum fluctuations, which are left out. The Curie–Weiss temperature is +212 K.", "Magnons, by UppASD's linear spin-wave theory without anisotropy: their band is 164 meV wide, and some spins twist almost freely, at least in one direction, so no stiffness is given for the long waves.", "The remaining notes are on the crystal's structure and ground state.", "The magnetic order is undecided, since the lowest states are too close to rank with confidence.", "The gap depends on the order: in r²SCAN and on the same k-points, another state, with opposed spins and no net moment, has a gap that is 0.22 eV wider.", "A distortion to a lower symmetry strains the crystal by up to 0.4% and shifts atoms by up to 0.02 Å, which is averaged out in the structure that is given."]}, "run_times": {"this_property": ["r²SCAN single point, 9 runs (spin-polarised): from 20 s (6 atoms, 196 k-points) to 7.8 min (12 atoms, 80 k-points) on 4 vCPUs (AMD EPYC), summing to 21 min.", "r²SCAN single point, 8 runs (24 atoms, spin-polarised): from 69 s to 4.2 min (both of those: 48 k-points) on 16 vCPUs (AMD EPYC), summing to 19 min.", "UppASD, classical Heisenberg Monte Carlo temperature scan with the model's ground state and spin waves (8 spins and 24 couplings per cell, supercells of some thousands of spins): 45 s on 16 vCPUs (AMD EPYC).", "Together these used 6.8 vCPU-hours."]}}